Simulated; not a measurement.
{"formula": "MnGa2Se2S2", "space_group": "P1", "property": "magnetic ground state among collinear orders", "method": {"name": "r²SCAN", "program": "dft", "known_error": "On insulators without a U in our tests, it told rightly whether a magnet has a net moment or is an antiferromagnet in 124 of 135, missed measured ordered moments by 0.4 μB on average, and gave an order to 9 of 22 that really have none. Its competing phases and elements may have used one too. Put on one zero, their energies agreed within 0.13 meV per atom in nine of ten, but about one magnetic run in fifty ended in another state."}, "notes": ["The moments are spins alone, and a site's is that within a sphere whose radius is about 0.4 of its atom's shortest bond."], "caution": "Some of these results are doubtful; see the notes after them.", "values": {"magnetic_order": "antiferromagnetic", "kind_of_order_is_decided_in_this_method": true, "net_moment_μB_per_formula_unit": 0.0, "site_moments_μB": {"Mn": [4.21, -4.21]}, "list_of_orders": [{"order": "the ground state's order (spins opposed in none of the Mn–Mn pairs at 5.56 Å, all at 5.60 Å and none at 6.54 Å)", "energy_meV_per_magnetic_atom": -7.9}, {"order": "spins opposed in all of the Mn–Mn pairs at 5.56 Å, none at 5.60 Å and all at 6.54 Å", "energy_meV_per_magnetic_atom": -7.7}, {"order": "spins opposed in all of the Mn–Mn pairs at 5.56 Å, none at 5.60 Å and none at 6.54 Å", "energy_meV_per_magnetic_atom": -7.6}, {"order": "spins opposed in none of the Mn–Mn pairs at 5.56 Å, all at 5.60 Å and all at 6.54 Å", "energy_meV_per_magnetic_atom": -7.3}, {"order": "parallel spins", "energy_meV_per_magnetic_atom": 0}]}, "structure": {"cell": {"a": 5.564, "b": 5.599, "c": 6.543, "alpha": 114.47, "beta": 114.74, "gamma": 90.1}, "sites": [["Mn", "1a", 0, 0, 0], ["Ga", "1a", 0.259, 0.7622, 0.4985], ["Ga", "1a", 0.4981, 0.5199, 0.9971], ["Se", "1a", 0.1149, 0.1455, 0.726], ["Se", "1a", 0.8683, 0.4003, 0.2699], ["S", "1a", 0.387, 0.8766, 0.2546], ["S", "1a", 0.6096, 0.6309, 0.7425]], "relaxed_in": "r²SCAN", "starting_structure": "a calculated one from the Open Quantum Materials Database"}, "ground_state": {"method": "r²SCAN", "program": "dft", "energy_above_hull_meV_per_atom": 5}, "notes_on_the_results": {"notes": ["By their coarse meshes of k-points, the list's energies can be several meV off.", "Spins are parallel out to 5.56 Å, and opposed in all of the Mn–Mn pairs at 5.60 Å and in none at 6.54 Å. The spins form alternating (010) layers, 5.0 Å apart.", "This is the lowest state found from eight collinear starts. The list's distances and energies, per Mn, are from rougher runs with fewer k-points, on the structure relaxed from parallel spins. With the full k-points, and relaxed only where that promised a gain, this state lies 7.8 meV per Mn below parallel spins. Relaxing this order promised next to no gain, so its structure is the one to which the parallel start relaxed. The list leaves out further states, from −3.5 up.", "Without a U, the gap in r²SCAN of a compound with moments on an open d shell can be several times too narrow."]}}